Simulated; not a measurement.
{"formula": "SrCu2Sb2", "space_group": "I4/mmm", "property": "plasma frequency and Fermi velocity", "method": {"name": "r²SCAN", "program": "The DFT code and BoltzTraP2 26.3.1", "known_error": "In our tests on 28 metals, its plasma frequencies missed the measured ones by 13% in the median and were mostly too high, most of all in the magnets Fe and FeSn, at 1.7 and 2.6 times the measured."}, "notes": ["BoltzTraP2 interpolated the bands from 180 irreducible k-points. The sums over the Fermi surface are at 300 K, without spin–orbit coupling. The plasma frequency is Drude's, unscreened. All electrons are taken to have one mean free path λ, which isn't calculated. Correlations that make electrons heavier are left out."], "caution": "The crystal's structure or ground state is in some doubt; see the notes after the results.", "structure": {"cell": {"a": 4.485, "c": 11.451}, "sites": [["Sr", "2a", 0, 0, 0], ["Cu", "4d", 0, 0.5, 0.25], ["Sb", "4e", 0, 0, 0.3678]], "relaxed_in": "r²SCAN", "starting_structure": "a calculated one from the Open Quantum Materials Database"}, "values": {"plasma_frequency_eV": 3.32, "rms_fermi_velocity_1e5_m_per_s": 5.37, "resistivity_times_mean_free_path_1e-16_ohm_m2": 26.0, "lowest_plasma_frequency_eV": 3.11, "highest_plasma_frequency_eV": 3.42, "resistivity_times_mean_free_path_along_best_axis_1e-16_ohm_m2": 25.1, "resistivity_times_mean_free_path_along_worst_axis_1e-16_ohm_m2": 28.0}, "ground_state": {"method": "r²SCAN", "program": "dft", "energy_above_hull_meV_per_atom": 49, "magnetic_order": "none"}, "notes_on_the_results": {"notes": ["The plasma frequency is 3.42 eV in the ab plane and 3.11 along c, with a root mean square of 3.32. On their own k-mesh, these sums have 0.34 states per eV and atom at the Fermi level.", "The resistivity times λ is 25.1 × 10⁻¹⁶ Ω m² in the ab plane and 28.0 along c, with a harmonic mean of 26.0.", "The remaining notes are on the crystal's structure and ground state.", "The crystal lies 49 meV per atom above another structure of this formula, one from the Materials Project in space group P4/nmm."]}, "run_times": {"this_property": ["r²SCAN single point with band energies, 3 runs (5 atoms, 400 k-points): from 6 s (bands at 87 k-points) to 34 s (bands at 320 k-points) on 4 vCPUs, summing to 49 s.", "BoltzTraP2, band interpolation and Boltzmann transport, 2 runs (5 atoms, 3 bands): 4 s (87 irreducible k-points) and 5 s (180 irreducible k-points) on 4 vCPUs (AMD EPYC).", "Together these used 3.9 vCPU-minutes."]}}